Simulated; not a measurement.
{"material": "amorphous SiO₂/largely crystalline HfO₂ with an oxide layer of 50% La and 50% Ta", "family": "dipole layers between amorphous silica and largely crystalline hafnia", "design": {"dopant": "La", "codopant": "Ta", "share": 50}, "added_cations_1e14_per_cm2": {"La": 3.63, "Ta": 3.63}, "method": "Learned potentials made this structure. NEP89 quenched the two films, and PET-MAD relaxed them, and then, with every mass set to 25 u, melted the middle of the stack at 5000 K, held it at 3200 K for 4.5 ps, cooled it to 1400 K in 9 ps and then to 100 K, and relaxed it. r²SCAN at 500 eV (PAW, Γ point, dipole correction) then relaxed it for up to 12 steps, towards 0.12 eV/Å. Atoms tagged 0 stayed where the potentials put them, and those tagged 2 moved as one body. The undoped stacks' and crystalline oxides' values were calculated beforehand in the DFT code, with the same PAW files. A threshold shift is the vacuum step of a blank, which is the same stack with a layer of HfO₂, less this stack's.", "check_against_measurements": "This method missed its check: for six elements, differences between mean shifts were 0.32 V off, where 0.25 was allowed and predicting no change gives 0.44. That supports a large change's direction, and not its size. The other quantities are unchecked.", "limits": "There is no silicon channel, gate metal or fixed charge, and the layer was put at the interface by hand. The potentials have no explicit long-range electrostatics. PET-MAD's energies favour large dipoles more than r²SCAN's do, so it probably exaggerates differences between layers. The slab's free faces can set its gap. The melt's height is fixed by an assumed volume for each oxide, which the added thickness mostly repeats.", "note": "This is one small glass. Its step scatters from glass to glass by 0.6 to 1.2 V, depending on the layer, so only the mean of many is a prediction. A state's shares are as the DFT code divides it among the atoms, and another division would give other shares.", "zero_of_the_shifts": "The blank only adds HfO₂ to HfO₂, which should shift nothing, yet its vacuum step lies 0.26 ± 0.05 V from that of the stack with no layer, for an unknown cause. So the zero of these shifts is unsure by about that much, and those from the blank were mostly more negative than the measured ones.", "threshold_shift_of_all_cells_V": {"mean": -0.384, "standard_error": 0.066, "cells": 128, "mean_from_the_stack_with_no_layer": -0.119}, "r2SCAN": {"vacuum_step_hafnia_less_silica_eV": 0.588, "slab_gap_eV": 2.989, "highest_filled_state_shares": {"O": 0.96, "Si": 0.0, "Hf": 0.04, "Ta": 0.0, "La": 0.0}, "lowest_empty_state_shares": {"O": 0.57, "Si": 0.41, "Hf": 0.0, "Ta": 0.01, "La": 0.01}, "threshold_shift_V": -1.817, "largest_force_left_eV_per_angstrom": 0.093, "dopants": {"La": {"effective_coordination_number": 5.71, "oxygen_bond_angstrom": 2.413, "share_of_its_oxygens_on_Si": 0.22, "share_of_its_oxygens_on_Hf": 0.65}, "Ta": {"effective_coordination_number": 4.59, "oxygen_bond_angstrom": 1.905, "share_of_its_oxygens_on_Si": 0.21, "share_of_its_oxygens_on_Hf": 0.58}}, "Si_O_Si_bridges": 43, "oxygens_on_one_Si": 9, "O_O_bonds": 0}, "structure_from_the_learned_potentials": {"cell_angstrom": [10.5, 10.5, 30.0], "elements": "O Si O O Si Si O O O O O Si O Si O Si O O Si O O O O Si Si O Si O Si O Si O O O Si Si O O Si O O O Si O Si O Si Si Si O O O Si Si O O O Si O O O O O O O Si O O O O O O O O O Hf Hf O O O O O O O O Hf O O O O O O O Hf O O O O O O Hf Hf O O O O Hf O Hf Hf O O O Hf Hf O O O O Hf O O O Hf O Hf O O O Hf Hf Hf O Hf O Hf O Hf Hf Hf Hf O O Hf O Ta O La O O Ta Ta O O O O O O O La O Ta O La La O O O", "tags": "100000110010011000101101101111001010101110010001001100001110001000001010212211122222122112221212211112211111122111121221112122222222221111221111111111111111111111111111", "positions_angstrom": [[8.398, 9.479, 9.804], [5.124, 1.172, 6.388], [5.323, 3.706, 8.726], [8.865, 1.651, 6.091], [7.66, 2.62, 6.61], [10.136, 1.412, 7.061], [4.022, 8.13, 17.968], [4.039, 0.417, 10.554], [8.237, 4.099, 6.358], [4.528, 6.225, 8.732], [10.166, 0.828, 12.522], [8.641, 9.618, 8.218], [7.549, 8.554, 5.367], [5.412, 0.69, 11.366], [5.165, 1.192, 12.867], [0.167, 6.698, 8.752], [8.772, 8.165, 7.516], [3.753, 8.69, 9.193], [3.03, 10.085, 9.604], [9.89, 0.076, 7.94], [0.105, 4.192, 10.324], [1.861, 10.096, 13.863], [0.75, 8.021, 7.956], [9.587, 7.321, 11.7], [9.036, 1.975, 12.277], [2.434, 0.303, 8.252], [7.221, 8.775, 10.696], [8.062, 7.801, 11.679], [8.784, 4.77, 13.001], [3.269, 4.365, 10.071], [5.025, 7.752, 8.777], [9.002, 6.321, 5.548], [6.193, 1.781, 10.44], [10.246, 2.674, 8.09], [6.266, 1.769, 13.956], [6.013, 2.256, 8.923], [5.946, 3.377, 14.086], [3.163, 4.462, 7.329], [9.929, 3.002, 9.644], [9.586, 3.381, 12.84], [6.343, 9.856, 11.472], [3.552, 1.296, 6.008], [1.809, 5.321, 7.027], [10.485, 8.38, 12.527], [9.44, 5.14, 6.576], [1.423, 5.681, 8.58], [2.34, 0.419, 6.642], [6.553, 4.814, 13.701], [8.935, 7.883, 5.908], [7.305, 10.165, 7.494], [1.78, 9.869, 10.662], [7.329, 4.725, 12.213], [4.047, 4.688, 8.721], [1.264, 8.144, 6.407], [5.156, 1.198, 8.026], [0.493, 4.634, 6.306], [6.249, 7.865, 9.811], [4.103, 6.802, 14.153], [6.267, 1.068, 15.38], [9.471, 5.82, 8.054], [0.996, 1.225, 6.236], [10.416, 8.448, 5.503], [9.779, 5.923, 12.459], [2.024, 6.709, 6.16], [6.22, 2.295, 5.898], [6.49, 9.203, 6.445], [7.465, 2.416, 8.214], [5.609, 8.139, 7.301], [10.344, 7.131, 10.266], [2.268, 9.375, 6.12], [9.059, 2.042, 10.588], [5.518, 10.246, 5.711], [4.492, 4.959, 24.583], [6.815, 6.971, 18.45], [6.976, 10.208, 22.816], [8.451, 3.209, 24.203], [6.824, 6.903, 20.459], [2.804, 6.304, 19.386], [5.785, 4.529, 18.162], [1.726, 3.205, 22.817], [4.494, 8.457, 24.58], [6.973, 3.21, 22.82], [9.699, 3.217, 22.615], [4.494, 1.458, 24.58], [8.51, 8.163, 20.619], [5.861, 4.959, 23.11], [4.452, 10.21, 22.623], [7.414, 3.211, 19.618], [5.729, 10.031, 18.42], [1.726, 6.705, 22.819], [2.052, 1.453, 24.63], [9.746, 1.461, 24.569], [5.566, 1.516, 20.957], [0.613, 4.956, 23.102], [3.284, 6.891, 12.787], [7.306, 8.46, 24.631], [2.051, 4.953, 24.632], [8.398, 5.545, 20.091], [3.335, 3.35, 16.073], [0.216, 1.355, 20.955], [4.951, 10.192, 20.265], [0.616, 8.454, 23.1], [4.448, 6.711, 22.625], [8.814, 6.181, 17.141], [5.743, 8.492, 20.971], [3.374, 0.259, 16.662], [3.353, 2.094, 17.532], [0.52, 4.966, 20.993], [2.105, 8.284, 19.082], [0.616, 1.455, 23.099], [7.307, 1.458, 24.63], [0.536, 3.008, 15.341], [1.369, 1.819, 17.722], [9.964, 6.739, 20.575], [1.581, 4.724, 19.281], [2.052, 8.457, 24.631], [8.472, 1.002, 19.919], [6.975, 6.708, 22.821], [1.729, 10.206, 22.814], [4.796, 9.339, 16.646], [3.25, 3.564, 19.222], [0.372, 6.645, 18.81], [9.745, 4.961, 24.576], [5.346, 3.319, 19.984], [9.746, 8.457, 24.571], [8.452, 6.707, 24.204], [4.446, 3.214, 22.625], [9.699, 6.71, 22.615], [7.304, 4.958, 24.633], [3.197, 3.204, 24.209], [8.452, 10.207, 24.201], [5.864, 1.458, 23.109], [9.702, 10.209, 22.615], [3.199, 10.205, 24.206], [0.68, 8.387, 20.923], [0.289, 6.603, 16.642], [3.121, 9.817, 19.874], [7.728, 4.8, 18.27], [3.198, 6.704, 24.209], [5.864, 8.459, 23.108], [9.786, 10.007, 20.225], [5.818, 5.141, 20.907], [10.214, 3.513, 18.959], [9.28, 2.716, 20.552], [2.265, 3.912, 13.255], [0.937, 9.973, 12.37], [8.048, 5.038, 14.438], [4.149, 5.927, 17.457], [9.689, 8.327, 16.154], [1.314, 4.769, 17.231], [10.297, 2.738, 17.04], [8.09, 8.102, 17.243], [6.78, 8.831, 16.209], [0.709, 5.75, 14.888], [7.68, 1.604, 13.035], [3.366, 5.758, 15.205], [1.714, 7.957, 17.018], [5.571, 6.045, 13.907], [0.612, 9.71, 18.74], [0.944, 10.112, 16.409], [8.45, 3.398, 17.02], [1.974, 4.305, 15.002], [9.571, 1.068, 16.74], [2.009, 5.366, 11.532], [7.283, 1.151, 17.685], [8.521, 9.441, 18.397], [4.369, 8.094, 15.096], [5.128, 2.001, 18.412]]}, "structure_after_r2SCAN": {"cell_angstrom": [10.5, 10.5, 30.0], "elements": "O Si O O Si Si O O O O O Si O Si O Si O O Si O O O O Si Si O Si O Si O Si O O O Si Si O O Si O O O Si O Si O Si Si Si O O O Si Si O O O Si O O O O O O O Si O O O O O O O O O Hf Hf O O O O O O O O Hf O O O O O O O Hf O O O O O O Hf Hf O O O O Hf O Hf Hf O O O Hf Hf O O O O Hf O O O Hf O Hf O O O Hf Hf Hf O Hf O Hf O Hf Hf Hf Hf O O Hf O Ta O La O O Ta Ta O O O O O O O La O Ta O La La O O O", "tags": "100000110010011000101101101111001010101110010001001100001110001000001010212211122222122112221212211112211111122111121221112122222222221111221111111111111111111111111111", "positions_angstrom": [[8.405, 9.455, 9.798], [5.124, 1.172, 6.388], [5.323, 3.706, 8.726], [8.865, 1.651, 6.091], [7.66, 2.62, 6.61], [10.136, 1.412, 7.061], [4.582, 7.262, 17.543], [4.022, 0.416, 10.552], [8.237, 4.099, 6.358], [4.528, 6.225, 8.732], [10.343, 0.758, 12.528], [8.641, 9.618, 8.218], [7.549, 8.554, 5.367], [5.421, 0.641, 11.341], [5.253, 1.085, 12.861], [0.167, 6.698, 8.752], [8.772, 8.165, 7.516], [3.753, 8.69, 9.193], [3.035, 10.078, 9.589], [9.89, 0.076, 7.94], [-0.114, 4.27, 10.259], [2.153, 9.865, 13.66], [0.75, 8.021, 7.956], [9.605, 7.286, 11.697], [9.195, 1.863, 12.277], [2.434, 0.303, 8.252], [7.24, 8.715, 10.68], [8.066, 7.732, 11.666], [8.908, 4.636, 12.864], [3.217, 4.323, 10.016], [5.025, 7.752, 8.777], [9.002, 6.321, 5.548], [6.195, 1.75, 10.425], [10.246, 2.674, 8.09], [6.434, 1.58, 13.899], [6.013, 2.256, 8.923], [6.144, 3.195, 13.991], [3.163, 4.462, 7.329], [9.86, 2.988, 9.624], [9.78, 3.273, 12.844], [6.331, 9.8, 11.4], [3.552, 1.296, 6.008], [1.809, 5.321, 7.027], [10.488, 8.334, 12.537], [9.44, 5.14, 6.576], [1.423, 5.681, 8.58], [2.34, 0.419, 6.642], [6.631, 4.565, 13.316], [8.935, 7.883, 5.908], [7.305, 10.165, 7.494], [1.753, 9.804, 10.555], [7.563, 4.347, 11.942], [4.047, 4.688, 8.721], [1.264, 8.144, 6.407], [5.156, 1.198, 8.026], [0.493, 4.634, 6.306], [6.278, 7.821, 9.772], [4.212, 6.381, 13.81], [6.521, 0.791, 15.264], [9.471, 5.82, 8.054], [0.996, 1.225, 6.236], [10.416, 8.448, 5.503], [9.841, 5.865, 12.408], [2.024, 6.709, 6.16], [6.22, 2.295, 5.898], [6.49, 9.203, 6.445], [7.465, 2.416, 8.214], [5.609, 8.139, 7.301], [10.308, 7.16, 10.238], [2.268, 9.375, 6.12], [9.174, 1.919, 10.588], [5.518, 10.246, 5.711], [5.14, 4.11, 24.146], [7.352, 6.103, 18.006], [7.624, 9.358, 22.379], [9.099, 2.359, 23.766], [7.417, 6.072, 20.024], [3.356, 5.457, 18.94], [6.401, 3.598, 17.7], [2.374, 2.356, 22.38], [5.142, 7.608, 24.143], [7.622, 2.36, 22.383], [10.347, 2.367, 22.178], [5.142, 0.608, 24.143], [9.123, 7.324, 20.192], [6.51, 4.11, 22.673], [5.1, 9.361, 22.186], [8.009, 2.343, 19.162], [6.344, 9.188, 18.056], [2.375, 5.855, 22.382], [2.7, 0.604, 24.193], [10.394, 0.611, 24.132], [6.227, 0.673, 20.562], [1.261, 4.106, 22.665], [3.131, 6.628, 12.66], [7.954, 7.61, 24.194], [2.699, 4.103, 24.195], [8.989, 4.711, 19.67], [3.944, 2.706, 15.704], [0.826, 0.532, 20.51], [5.538, 9.368, 19.891], [1.264, 7.605, 22.663], [5.096, 5.861, 22.188], [9.382, 5.401, 16.742], [6.368, 7.665, 20.534], [3.908, -0.521, 16.35], [3.964, 1.34, 17.104], [1.136, 4.112, 20.549], [2.685, 7.437, 18.68], [1.265, 0.605, 22.662], [7.955, 0.608, 24.193], [1.142, 2.189, 14.868], [1.977, 1.114, 17.312], [10.558, 5.893, 20.144], [2.12, 3.887, 18.815], [2.7, 7.607, 24.194], [9.059, 0.147, 19.554], [7.624, 5.858, 22.384], [2.377, 9.356, 22.377], [5.33, 8.573, 16.342], [3.856, 2.828, 18.74], [0.949, 5.786, 18.37], [10.393, 4.111, 24.139], [5.943, 2.467, 19.612], [10.395, 7.607, 24.134], [9.1, 5.857, 23.767], [5.095, 2.364, 22.188], [10.347, 5.86, 22.178], [7.953, 4.108, 24.196], [3.845, 2.355, 23.772], [9.101, 9.357, 23.764], [6.512, 0.608, 22.672], [10.35, 9.359, 22.178], [3.847, 9.355, 23.77], [1.299, 7.52, 20.492], [0.822, 5.838, 16.209], [3.725, 8.922, 19.498], [8.325, 3.974, 17.846], [3.846, 5.855, 23.772], [6.513, 7.609, 22.671], [10.372, 9.16, 19.843], [6.439, 4.299, 20.46], [10.731, 2.699, 18.517], [9.882, 1.872, 20.149], [2.811, 3.274, 12.875], [1.043, 9.855, 12.305], [8.008, 5.019, 14.175], [4.766, 5.028, 17.096], [10.202, 7.52, 15.697], [1.758, 3.939, 16.751], [10.877, 1.982, 16.586], [8.599, 7.298, 16.781], [7.281, 8.066, 15.748], [1.197, 4.973, 14.401], [7.827, 1.441, 12.96], [3.779, 5.184, 14.874], [2.236, 7.173, 16.617], [5.56, 5.702, 13.11], [1.195, 8.895, 18.368], [1.507, 9.341, 16.086], [9.056, 2.663, 16.503], [2.522, 3.552, 14.646], [10.137, 0.3, 16.357], [1.899, 4.999, 11.666], [7.854, 0.382, 17.371], [9.075, 8.598, 17.948], [4.683, 7.64, 14.673], [5.628, 1.088, 18.134]]}, "run_times": ["melt and quench of 2 cells with the learned potential PET-MAD, 64 runs (168 atoms): 2,310 to 6,753 s each on 4 vCPUs (AMD EPYC, Intel Xeon).", "r²SCAN relaxation, 128 runs (168 atoms): 128 to 709 s each on 16 vCPUs (AMD EPYC, Intel Xeon).", "HSE06 single point, 4 runs (168 atoms): 451 to 754 s each on 16 vCPUs (AMD EPYC)."]}